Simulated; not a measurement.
{"formula": "NiInHfTe3", "space_group": "P2_1/m", "property": "plasma frequency and Fermi velocity", "method": {"name": "r²SCAN+rVV10", "program": "The DFT code and BoltzTraP2 26.3.1", "known_error": "In our tests on 28 metals, its plasma frequencies missed the measured ones by 13% in the median and were mostly too high, most of all in the magnets Fe and FeSn, at 1.7 and 2.6 times the measured."}, "notes": ["BoltzTraP2 interpolated the bands from 1368 irreducible k-points. The sums over the Fermi surface are at 300 K, without spin–orbit coupling. The plasma frequency is Drude's, unscreened. All electrons are taken to have one mean free path λ, which isn't calculated. Correlations that make electrons heavier are left out."], "values": {"plasma_frequency_eV": 1.96, "rms_fermi_velocity_1e5_m_per_s": 2.98, "resistivity_times_mean_free_path_1e-16_ohm_m2": 41.0, "lowest_plasma_frequency_eV": 1.21, "highest_plasma_frequency_eV": 2.87, "resistivity_times_mean_free_path_along_best_axis_1e-16_ohm_m2": 19.4, "resistivity_times_mean_free_path_along_worst_axis_1e-16_ohm_m2": 102}, "structure": {"cell": {"a": 9.038, "b": 3.922, "c": 9.816, "beta": 111.5}, "sites": [["Ni", "2e", 0.0901, 0.25, 0.1054], ["In", "2e", 0.232, 0.25, 0.7503], ["Hf", "2e", 0.7047, 0.25, 0.6765], ["Te", "2e", 0.0873, 0.25, 0.3644], ["Te", "2e", 0.5447, 0.25, 0.3522], ["Te", "2e", 0.788, 0.25, 0.9805]], "relaxed_in": "r²SCAN+rVV10", "starting_structure": "a calculated one from the Alexandria database"}, "ground_state": {"method": "r²SCAN+rVV10", "program": "dft", "energy_above_hull_meV_per_atom": 143, "magnetic_order": "none"}, "notes_on_the_results": {"notes": ["The plasma frequency is 2.87 eV along b, 1.33 at 6° from [101] and 1.21 along [10−1], with a root mean square of 1.96. On their own k-mesh, these sums have 0.45 states per eV and atom at the Fermi level.", "The resistivity times λ is 19.4 × 10⁻¹⁶ Ω m² along b, 83.3 at 9° from [101] and 102 at 4° from [10−1], with a harmonic mean of 41.0."]}, "run_times": {"this_property": ["r²SCAN+rVV10 single point with band energies, 7 runs (12 atoms, 144 k-points): from 15 s (bands at 72 k-points) to 1.9 min (bands at 1,368 k-points) on 16 vCPUs (Intel Xeon), summing to 6.2 min.", "BoltzTraP2, band interpolation and Boltzmann transport, 4 runs (12 atoms, 6 bands): from 3 s (72 irreducible k-points) to 10 s (1,368 irreducible k-points) on 4 vCPUs (AMD EPYC), summing to 20 s.", "Together these used 1.7 vCPU-hours."]}}